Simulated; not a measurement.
{"formula": "Ba5RhI5", "space_group": "C2/m", "property": "electric field gradients and quadrupole couplings", "method": {"name": "r²SCAN+rVV10", "program": "dft", "known_error": "In our tests on 74 crystals, 83 quadrupole couplings of various elements lay typically 10% from the measured ones, and within 25% four times in five, though small ones can be far off."}, "notes": ["The gradients are for atoms at rest. Vzz is the tensor's principal value of largest size. A coupling is the size of eQVzz/h, for the isotope's tabulated quadrupole moment Q (Stone, IAEA, INDC(NDS)-0833, 2021). A site's number counts its element's sites in the structure's order.", "Spin–orbit coupling is left out, which can move the gradients at and beside I. In our tests it moved some heavy elements' by next to nothing, and Bi's in Bi₂Se₃ by over half."], "caution": "Some of these results are doubtful; see the notes after them.", "values": {"sites": {"Ba1": {"Vzz_1e21_V_per_m2": -26.0, "asymmetry": 0.12, "isotope": "137Ba", "quadrupole_coupling_size_MHz": 148, "highest_NQR_line_MHz": 74.3}, "Ba2": {"Vzz_1e21_V_per_m2": 3.01, "asymmetry": 0.35, "isotope": "137Ba", "quadrupole_coupling_size_MHz": 17.2, "highest_NQR_line_MHz": 8.76}, "Ba3": {"Vzz_1e21_V_per_m2": 2.02, "asymmetry": 0.3, "isotope": "137Ba", "quadrupole_coupling_size_MHz": 11.5, "highest_NQR_line_MHz": 5.84}, "Rh": {"Vzz_1e21_V_per_m2": -30.8, "asymmetry": 0.02}, "I1": {"Vzz_1e21_V_per_m2": 8.09, "asymmetry": 0.99, "isotope": "127I", "quadrupole_coupling_size_MHz": 135, "highest_NQR_line_MHz": 35.7}, "I2": {"Vzz_1e21_V_per_m2": -3.82, "asymmetry": 0.57, "Vzz_axis": "at 69° to its shortest bond (to Ba)", "isotope": "127I", "quadrupole_coupling_size_MHz": 63.5, "highest_NQR_line_MHz": 18.1}, "I3": {"Vzz_1e21_V_per_m2": -2.75, "asymmetry": 0.98, "isotope": "127I", "quadrupole_coupling_size_MHz": 45.8, "highest_NQR_line_MHz": 12.2}}}, "structure": {"cell": {"a": 15.579, "b": 7.034, "c": 9.604, "beta": 109.69}, "sites": [["Ba", "2a", 0, 0, 0], ["Ba", "4i", 0.3576, 0, 0.7101], ["Ba", "4i", 0.3604, 0, 0.1374], ["Rh", "2b", 0, 0.5, 0], ["I", "2d", 0, 0.5, 0.5], ["I", "4i", 0.1644, 0, 0.8182], ["I", "4i", 0.1903, 0, 0.334]], "relaxed_in": "r²SCAN+rVV10", "starting_structure": "a calculated one from the Alexandria database"}, "ground_state": {"method": "r²SCAN+rVV10", "program": "dft", "energy_above_hull_meV_per_atom": 19, "magnetic_order": "none"}, "notes_on_the_results": {"notes": ["By Löwdin's projections, I1's p orbital along the axis of Vzz holds 1.71 electrons, and the two across it 1.81 each on average; I2's p orbital along the axis of Vzz holds 1.80 electrons, and the two across it 1.75 each on average; I3's p orbital along the axis of Vzz holds 1.81 electrons, and the two across it 1.77 each on average. These counts move charge from anions to cations, so they compare only between sites with like neighbours, and to about 0.03 electron. In our tests an imbalance of under 0.2 electron followed the gradient poorly.", "At Ba1, Ba2, Ba3 and Rh, a coarser mesh of k-points may change the gradient by up to a quarter, or by 0.04 × 10²¹ V/m² where it is small.", "Where the asymmetry is near 1, Vzz's sign and axis say little."]}, "run_times": {"this_property": ["r²SCAN+rVV10 single point with electric field gradients, 2 runs (11 atoms): 26 s (200 k-points) and 63 s (432 k-points) on 16 vCPUs (Intel Xeon).", "r²SCAN+rVV10 single point (11 atoms, 200 k-points): 37 s on 16 vCPUs (Intel Xeon).", "Together these used 34 vCPU-minutes."]}}